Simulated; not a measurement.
{"formula": "Ta4CS5", "space_group": "C2/m", "property": "orbital make-up of the electronic states", "method": {"name": "r²SCAN, with Löwdin's projections of the states", "program": "our DFT code", "known_error": "In our tests on 61 crystals, our DFT code and VASP agreed within 0.05 eV on a centre and 1 point on a share nine times in ten, but another choice of orbitals often changes a share by 10 to 60% of itself, and typically moves a centre by 0.1 eV, or by 0.3 for an early metal's d and 0.7 for a metal's p."}, "notes": ["Our DFT code projects the states on free atoms' orbitals, made orthogonal by Löwdin's method, and our own script averages over energy, so counts and shares are approximate.", "A shell's centre is the mean energy of the middle 80% of its filled states, over all its element's atoms, and its marks are the means around their 10% and 90% points. Its count includes its share of the bonds, so a formally empty shell has one too.", "Energies are from the Fermi level, and states are counted down to −17 eV. A shell may have gaps between its marks, so its centre is a mean and needn't be a level. Weight in a distant band can pull a mark far out, and the centre too.", "Densities of states are of both spins, and are converged to about 5%, except beside narrow peaks and in dips. Those at the Fermi level are averaged over about 0.1 eV, so beside a steep edge they take in its tail.", "The rest of the states lies in shells that aren't named, such as most elements' outer s, or in no orbital, as between the atoms. Most metals' empty p shells aren't projected on, so their neighbours' counts and shares take in part of that weight.", "These states are calculated without spin–orbit coupling, which would split Ta 5d."], "values": {"filled_shells": {"Ta 5d": {"electrons_per_atom": 3.8, "centre_eV": null, "lower_mark_eV": null, "upper_mark_eV": -1.1}, "C 2p": {"electrons_per_atom": 3.3, "centre_eV": -5.94, "lower_mark_eV": -7.6, "upper_mark_eV": -4.3}, "S 3p": {"electrons_per_atom": 4.5, "centre_eV": -4.52, "lower_mark_eV": -6.7, "upper_mark_eV": -2.2}}, "states_at_the_fermi_level_per_eV_per_atom": 0.16, "mean_states_per_eV_per_atom_in_ranges_from_the_fermi_level": {"−1.5 to 0 eV": 0.2, "−0.3 to 0 eV": 0.16, "0 to 0.3 eV": 0.19, "0 to 1.5 eV": 0.61}, "shares_at_the_fermi_level_percent": {"Ta 5d": 73, "S 3p": 19, "C 2p": 2, "the rest": 6}, "states_at_the_fermi_level_per_eV_per_atom_of_its_element": {"Ta 5d": 0.29, "C 2p": 0.025, "S 3p": 0.061}}, "structure": {"cell": {"a": 15.254, "b": 3.363, "c": 6.912, "beta": 103.43}, "sites": [["Ta", "4i", 0.1416, 0, 0.0751], ["Ta", "4i", 0.4987, 0, 0.2106], ["C", "2a", 0, 0, 0], ["S", "2c", 0, 0, 0.5], ["S", "4i", 0.3287, 0, 0.1658], ["S", "4i", 0.338, 0, 0.6609]], "relaxed_in": "r²SCAN", "starting_structure": "a calculated one from the Alexandria database"}, "ground_state": {"method": "r²SCAN", "program": "our DFT code", "energy_above_hull_meV_per_atom": 45, "magnetic_order": "none"}, "notes_on_the_results": {"notes": ["Part of Ta 5d lies far down, among the s bands, which pull its lower mark down to −10.7 eV, and can pull its centre too, which comes out at −4.55 eV, so neither is given as a value.", "Within 1.5 eV of the Fermi level the density of states, per eV and atom and averaged over about 0.1 eV, is highest (0.97) at +1.30 eV. Within 1.5 eV of the Fermi level it is lowest (0.16) at the Fermi level."]}, "run_times": {"this_property": ["Our DFT code, r²SCAN single point with density of states (10 atoms, 726 k-points, 4,000-point k-mesh for the density of states): 56 s on 16 vCPUs (AMD EPYC)."]}}